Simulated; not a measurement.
{"formula": "BaSr2Cr2O8", "space_group": "C2", "property": "effective masses", "method": {"name": "r²SCAN+U without spin–orbit coupling or phonons, as the bare bands' conductivity masses, averaged over each edge's carriers at 300 K", "program": "The DFT code and BoltzTraP2 26.3.1"}, "notes": ["A carrier's mass is the harmonic mean over directions.", "The distance to the next band is the least at one k-point, among the states within 0.1 eV of the edge.", "A density-of-states mass is that of one band with both spins which would hold as many carriers.", "The moments are held in their order, which a real crystal may have lost at 300 K. Another order, even of nearly the same energy, can halve or double a heavy mass.", "These masses can depend strongly on the U, and with the same U two codes differed by a quarter in one of our tests. Real carriers in such a crystal may hop as small polarons, which are left out.", "Coordinates of k are in the reciprocal axes of the conventional cell.", "The remaining notes are on the crystal's structure and ground state.", "r²SCAN+U can choose the wrong magnetic order, or give one to a crystal that really has none.", "With a U, an order of the d orbitals can distort a crystal far more than it really does."], "caution": "Some of these results are doubtful; see the notes after them.", "values": {"electron_mass_mₑ": 8.8, "electron_masses_by_direction_mₑ": {"along a": 5.8, "along b": 11, "normal to the ab plane": 13}, "electron_density_of_states_mass_mₑ": 10, "effective_density_of_conduction_states_at_300_K_per_cm3": 8.1e+20, "conduction_bottom_at": "near k = (0.4, 0.26, 0.33)", "distance_to_the_next_conduction_band_of_its_spin_eV": 0.0, "distance_to_the_conduction_bottom_of_the_other_spin_eV": 0.87, "hole_mass_mₑ": 6.2, "hole_masses_by_direction_mₑ": {"at 5° from a": 3.6, "along b": 6.9, "at 5° from the normal to the ab plane": 15}, "hole_density_of_states_mass_mₑ": 5.4, "effective_density_of_valence_states_at_300_K_per_cm3": 3.2e+20, "valence_top_at": "zone-boundary point k = (0.5, 0.5, 0)", "distance_to_the_next_valence_band_of_its_spin_eV": 0.1, "distance_to_the_valence_top_of_the_other_spin_eV": 2.35}, "structure": {"cell": {"a": 9.695, "b": 5.607, "c": 7.567, "beta": 115.17}, "sites": [["Ba", "2a", 0, 0, 0], ["Sr", "4c", 0.2042, 0.0135, 0.6134], ["Cr", "4c", 0.0916, 0.511, 0.7741], ["O", "4c", 0.0181, 0.2647, 0.3136], ["O", "4c", 0.0205, 0.7559, 0.3153], ["O", "4c", 0.1734, 0.5322, 0.0204], ["O", "4c", 0.2258, 0.5072, 0.6852]], "relaxed_in": "r²SCAN+U (U = 1 eV on Cr)", "starting_structure": "a calculated one, made by putting other elements into a structure from the Materials Project or the Crystallography Open Database and relaxing it with the learned potential PET-OMat"}, "ground_state": {"method": "r²SCAN+U", "program": "dft", "energy_above_hull_meV_per_atom": 1, "magnetic_order": "ferromagnetic", "kind_of_order_is_decided_in_this_method": false}, "notes_on_the_results": {"notes": ["The gap of these bands, 0.50 eV, is well under HSE06's, 2.27, but HSE06 can overstate the gaps of such compounds, so either may be the nearer.", "The real crystal may be a metal, without these band edges.", "The remaining notes are on the crystal's structure and ground state.", "The crystal's relaxation began in space group R-3m with 13 atoms in the primitive cell, and didn't keep that symmetry.", "The magnetic order is undecided, since the lowest states are too close to rank with confidence.", "The gap depends on the order: in r²SCAN+U and on the same k-points, another state, with opposed spins and no net moment, has a gap that is 0.12 eV wider.", "In our tests on oxides of tetravalent or pentavalent Cr, so narrow a gap in r²SCAN with a U was typically a quarter of HSE06's. So it may be several times too narrow, though the only one that we could set against measurement was too wide."], "on_the_method": {"known_error": "We have no test on magnets or on bands as narrow as its electrons' and holes', whose masses depend strongly on the functional and the U, and whose real carriers often hop as small polarons."}}, "run_times": {"this_property": ["r²SCAN+U single point with band energies, 6 runs (13 atoms, 240 k-points, spin-polarised): from 25 s (bands at 1 k-point) to 67 s (bands at 320 k-points) on 16 vCPUs (AMD EPYC), summing to 4.5 min.", "BoltzTraP2, band interpolation and Boltzmann transport (13 atoms, 4 bands, 385 irreducible k-points): 7 s on 4 vCPUs (AMD EPYC).", "Together these used 72 vCPU-minutes."]}}